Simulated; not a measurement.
{"property": "adsorption energy beyond DFT", "adsorbate": "N", "adsorbate_name": "nitrogen atom", "adsorbate_formula": "N", "surface": "bare W(110)", "series": ["Adsorption of single atoms on bare W(110), changing the element", "Adsorption of NHx on bare W(110), changing the number of H", "Adsorption of N on the close-packed faces of bare metals, changing the metal", "Adsorption of N on the metals, nitrides and oxides that meet in selective deposition, changing the surface"], "definition": "The energy of the slab with one adsorbate, less those of the relaxed clean slab and the free adsorbate, so that a negative one means binding. It has no zero-point, thermal or spin–orbit term.", "slab": "The slab was cut from the bulk crystal, with 4 atomic layers. The lowest 2 are held at the bulk's places. Its cell has 64 W, and one adsorbate on one side, which is 0.88 per nm².", "structures": "A value beyond DFT is from single points on r²SCAN+rVV10's lattice and structures, and not at its own minimum. The structure with the adsorbate is the lowest found in which it stays whole, from poses that learned potentials proposed. It is bonded to 4 W of the surface.", "methods": {"RPA": "Exact exchange and the RPA's correlation on PBEsol's orbitals, with PAW, cutoffs of 570 eV for the orbitals and 200 eV for the response, and the DFT code's own corrections for that cutoff and for the mesh. It takes the whole slab, without spin, in a cell 20 Å high, with a shifted 2×2 mesh, and the free adsorbate in a box, spin-polarised, with 3 unpaired electrons. The slab has Fermi–Dirac smearing of 0.1 eV.", "the functionals": "Plane-wave PAW DFT, with a dipole correction and Gaussian smearing of 0.2 eV, extrapolated to none. r²SCAN+rVV10 relaxed the slabs at a cutoff of 570 eV with a Γ-centred 3×3 mesh. rev-vdW-DF2, vdW-DF2 and RPBE each relaxed the lowest structure and its references again, with no search of its own (so a looser form may be lower in it) and with the slab scaled to its own lattice, at 510 eV (570 for vdW-DF2). The free adsorbate is in a box, at Γ with 0.01 eV of smearing. The DFT code's cutoffs are the middle of a smooth edge, and its single points have its search for lower electronic states. The slab's runs have no spin, and that with the adsorbate was tested for a magnetic state."}, "known_errors": {"beyond DFT": "This sort of face and adsorbate is unchecked against measurements. Against 14 measured energies of H, O, I, CH₃, CO and NO on late transition metals, RPA erred by 0.12 eV (6%) on average, which met our marks; r²SCAN+rVV10 erred by 0.54 eV (27%) in the same cases. In tests of convergence alone, a finer mesh or a higher response cutoff moved the RPA by 0.01 eV (1%) on average.", "the functionals": "Against 21 measured energies of atoms, CH₃, CO and NO on late transition metals, most at a higher coverage than ours, r²SCAN+rVV10 failed our check. It missed them by 0.55 eV on average (23% of their mean), always binding too strongly, and changes between like cases by 0.14 eV (38%). The other methods' errors in the energies were 20% in rev-vdW-DF2, 8% in vdW-DF2 and 8% in RPBE. For CO and NO alone r²SCAN+rVV10's error was 51%, and it put CO on another site on 4 of 5 metals where it is measured on top. Against the RPA on its own structures, on Cu, Ru, Mo and TiN, r²SCAN+rVV10 bound molecules more strongly by 0.42 eV on average (44%, in 38 cases), and atoms and radicals by 0.45 eV (12%, in 17). rev-vdW-DF2 did so by 21% and 13%. In 70 random cases, two searches that were at least as thorough as this one differed by over 0.05 eV in five (by up to 1.2 eV, or about 50%), and in a sixth only one of them found a minimum with the molecule whole. So a lower structure is missed in a few per cent or more. In 25 cases, 1.3 to 2 times the area moved the energy by 0.02 eV on average (1%), and 0.19 at most. On ten metallic faces two more held layers moved CO's and O's energies by 0.06 eV on average (2%), and by 0.13 at most."}, "doubts": ["Some of these results are doubtful; see the notes after them."], "adsorption_energy_eV": {"RPA": -6.52, "r²SCAN+rVV10": -6.96, "rev-vdW-DF2": -7.06, "vdW-DF2": -6.6, "RPBE": -6.62}, "agreement": "All the methods agree on the sign.", "structure": {"about": "In Å, from the slab's nearest atom, with z along the outward normal.", "cell_ang": [[10.951, 0.0, 0.0], [-3.65, 10.325, 0.0], [0.0, 0.0, 24.0]], "adsorbate": ["N 0.93 1.32 1.09"], "nearest_atoms_of_the_slab": ["W 0.00 0.00 0.00", "W 1.87 2.64 0.00", "W 2.76 0.03 0.01", "W -0.89 2.61 0.01", "W 0.93 1.32 -2.21", "W 4.59 2.61 -0.04", "W 0.93 -2.56 -0.04", "W 0.93 5.20 -0.04", "W -2.73 0.02 -0.04", "W 1.83 -1.26 -2.19"]}, "notes_on_the_results": {"doubts": ["The RPA's value includes a correction of +0.27 eV for its mesh, which may be too coarse."]}, "run_times": ["the RPA on PBEsol's orbitals, in the DFT code, 2 runs (64 to 65 atoms): 156 to 157 s each on one H200.", "the RPA on PBEsol's orbitals, for the free adsorbate, in the DFT code (1 atoms): 12 s on one H200."]}